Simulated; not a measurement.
{"material": "amorphous Al₂O₃ on Ge", "family": "amorphous oxides melted in DFT on cubic channels", "design": {"channel": "Ge", "host": "Al", "guest": null, "share": 0.1, "nitrogen": 0}, "what": "one periodic stack of amorphous Al₂O₃ and Ge(001), with two interfaces", "formula": "Al60Ge88O106", "method": "A stack is periodic, with two abrupt interfaces on Ge(001), and has no native oxide, interlayer, hydrogen or fixed charge. The insulator has just enough extra anions to take the electrons of the faces' cut bonds. The insulator was first melted and quenched between the faces by the learned potential PET-MAD. It was melted again by Langevin dynamics in r²SCAN (420 eV, Γ point, steps of 3 fs, every mass set to 25 u), for 3.6 ps at 4500 K, and cooled over 8.1 ps. The channel was held as the potential had left it, and its outer three planes were freed below 1100 K. Then r²SCAN relaxed it for up to about eight steps at one k-point, with the channel's inner planes held, and lined up the two sides by the potentials at their atoms. The insulator's edges are medians over 6 cells of the glass alone, which PET-MAD quenched and r²SCAN relaxed. They are from PBE0 with 1/ε∞ of exact exchange, in one snapshot of PET-MAD's zero-point and 300 K vibrations. The channel's edges are HSE06's at r²SCAN's lattice, with the valence edge raised as spin–orbit coupling raises r²SCAN's. The code is our DFT code, but for the channel's lattice and spin–orbit shift and the glass's ε∞, which are VASP's.", "check_against_measurements": {"summary": "This method failed its check, on eight pairs whose measured values were already known, all by internal photoemission in one group. The insulator's conduction edge over the channel's valence edge was 0.46 eV off about its mean miss (root mean square), where 0.35 was asked. The same stacks gave about 0.6 without the DFT melt, and one value for every pair would give 0.22. The edge lay 0.4 eV too low on silicon, on average, with ZrO₂'s 0.9 eV too low, and 0.4 eV too high on Ge and GaAs. Barriers for holes weren't scored. The channel's gap, which the barrier for electrons subtracts, is unchecked, as are the density, the permittivity and the bonds.", "properties": {}}, "caveats": ["The channel's faces keep much of the shape that the potential gave them. In trials, about three quarters of silicon's bonds to the insulator outlasted the DFT melt, and a third of Ge's and GaAs's. A silica-rich glass may melt only in part, as half or more of a silica layer's bonds outlasted it too.", "A stack has a gap if r²SCAN gives it over 0.3 eV at its one k-point. The others are averaged in, and the mean is unsound if they are the majority.", "By our own rule, a cell is partly crystallised if its cations' strongest Bragg peak is over half a perfect crystal's. Glassy ones have 0.15 to 0.4 of it, and some lie between.", "The hybrid's gaps of these glasses can miss those of real films by about 2 eV either way. Silica's is 9.9 eV against a measured 8.9 (Afanas'ev and Stesmans, 2000)."], "against_photoemission": "In this design's mean, the insulator's conduction edge over the channel's valence edge is 0.40 eV above one group's measured value, and the barrier for holes is 0.80 eV above what follows from that group's gap of the insulator. Without the DFT melt, the insulator's conduction edge over the channel's valence edge is 0.47 eV above one group's measured value, and the barrier for holes is 0.73 eV above what follows from that group's gap of the insulator.", "this_stack": {"electron_barrier_ev": 2.942, "hole_barrier_ev": 3.69, "r2scan_gap_at_one_k_point_ev": 0.772}, "mean_of_all_stacks": {"electron_barrier_ev": 2.633, "hole_barrier_ev": 3.999, "percent_with_a_gap": 80.0}, "partly_crystallised": false, "strongest_bragg_peak_of_the_cations": 0.227, "mean_atom_of_the_channel_faces": {"bonds_to_insulator_anions": 2.062, "bonds_to_insulator_cations": 0.0, "bonds_along_the_face": 0.0, "share_with_under_four_bonds": 0.125}, "largest_force_left_ev_angstrom": 0.04, "without_the_dft_melt": {"electron_barrier_ev": 3.27, "hole_barrier_ev": 3.361}, "share_of_face_bonds_that_outlasted_the_dft_melt": 0.29, "share_of_insulator_bonds_that_outlasted_it": 0.1, "oxygen_oxygen_bonds": 0, "structure_from_learned_potential": {"lattice_angstrom": [[11.361, 0.0, 0.0], [0.0, 11.361, 0.0], [0.0, 0.0, 31.808]], "sites_fractional": [["Ge", 0.049, 0.0239, 0.457], ["Ge", 0.2451, 0.2428, 0.4404], ["Ge", 0.9889, 0.4927, 0.4384], ["Ge", 0.2131, 0.7001, 0.457], ["Ge", 0.5223, 0.0284, 0.4436], ["Ge", 0.7731, 0.1992, 0.4563], ["Ge", 0.5257, 0.5049, 0.4481], ["Ge", 0.7418, 0.7344, 0.4371], ["Ge", 0.1224, 0.3703, 0.3982], ["Ge", 0.382, 0.1291, 0.3982], ["Ge", 0.1376, 0.8676, 0.4105], ["Ge", 0.3697, 0.6146, 0.4081], ["Ge", 0.6496, 0.3571, 0.4092], ["Ge", 0.8951, 0.1053, 0.4038], ["Ge", 0.6203, 0.8774, 0.4003], ["Ge", 0.8791, 0.6233, 0.3943], ["Ge", 0.9965, 0.2451, 0.357], ["Ge", 0.2519, 0.9957, 0.3595], ["Ge", 0.0076, 0.7606, 0.3584], ["Ge", 0.2504, 0.4989, 0.3579], ["Ge", 0.5088, 0.2584, 0.3583], ["Ge", 0.7531, 0.9986, 0.3578], ["Ge", 0.4921, 0.7458, 0.3596], ["Ge", 0.7456, 0.4937, 0.3573], ["Ge", 0.125, 0.125, 0.3125], ["Ge", 0.375, 0.375, 0.3125], ["Ge", 0.125, 0.625, 0.3125], ["Ge", 0.375, 0.875, 0.3125], ["Ge", 0.625, 0.125, 0.3125], ["Ge", 0.875, 0.375, 0.3125], ["Ge", 0.625, 0.625, 0.3125], ["Ge", 0.875, 0.875, 0.3125], ["Ge", 0.0, 0.0, 0.2679], ["Ge", 0.25, 0.25, 0.2679], ["Ge", 0.0, 0.5, 0.2679], ["Ge", 0.25, 0.75, 0.2679], ["Ge", 0.5, 0.0, 0.2679], ["Ge", 0.75, 0.25, 0.2679], ["Ge", 0.5, 0.5, 0.2679], ["Ge", 0.75, 0.75, 0.2679], ["Ge", 0.125, 0.375, 0.2232], ["Ge", 0.375, 0.125, 0.2232], ["Ge", 0.125, 0.875, 0.2232], ["Ge", 0.375, 0.625, 0.2232], ["Ge", 0.625, 0.375, 0.2232], ["Ge", 0.875, 0.125, 0.2232], ["Ge", 0.625, 0.875, 0.2232], ["Ge", 0.875, 0.625, 0.2232], ["Ge", 0.0, 0.25, 0.1786], ["Ge", 0.25, 0.0, 0.1786], ["Ge", 0.0, 0.75, 0.1786], ["Ge", 0.25, 0.5, 0.1786], ["Ge", 0.5, 0.25, 0.1786], ["Ge", 0.75, 0.0, 0.1786], ["Ge", 0.5, 0.75, 0.1786], ["Ge", 0.75, 0.5, 0.1786], ["Ge", 0.125, 0.125, 0.1339], ["Ge", 0.375, 0.375, 0.1339], ["Ge", 0.125, 0.625, 0.1339], ["Ge", 0.375, 0.875, 0.1339], ["Ge", 0.625, 0.125, 0.1339], ["Ge", 0.875, 0.375, 0.1339], ["Ge", 0.625, 0.625, 0.1339], ["Ge", 0.875, 0.875, 0.1339], ["Ge", 0.9995, 0.0022, 0.0936], ["Ge", 0.2458, 0.2604, 0.0874], ["Ge", 1.0, 0.5034, 0.0851], ["Ge", 0.2505, 0.7499, 0.0884], ["Ge", 0.4984, 0.0058, 0.0873], ["Ge", 0.7481, 0.2516, 0.0887], ["Ge", 0.4971, 0.4993, 0.0913], ["Ge", 0.7519, 0.7485, 0.0883], ["Ge", 0.1348, 0.3933, 0.037], ["Ge", 0.3757, 0.1401, 0.0437], ["Ge", 0.119, 0.8812, 0.0494], ["Ge", 0.3782, 0.6217, 0.0457], ["Ge", 0.6205, 0.3809, 0.0461], ["Ge", 0.8793, 0.1224, 0.0492], ["Ge", 0.6321, 0.8806, 0.0452], ["Ge", 0.8691, 0.6251, 0.0391], ["Ge", 0.0057, 0.2438, 0.0056], ["Ge", 0.2259, 0.0268, 0.0072], ["Ge", 0.9837, 0.7791, 0.0032], ["Ge", 0.2847, 0.5086, 0.9877], ["Ge", 0.4833, 0.2835, 0.9976], ["Ge", 0.7794, 0.9821, 0.0023], ["Ge", 0.5144, 0.7422, 0.0063], ["Ge", 0.7136, 0.517, 0.9961], ["O", 0.6572, 0.3815, 0.7431], ["Al", 0.1916, 0.5415, 0.6088], ["O", 0.2099, 0.7214, 0.5102], ["O", 0.4253, 0.6545, 0.6827], ["Al", 0.4612, 0.8275, 0.5734], ["Al", 0.5028, 0.5412, 0.7081], ["O", 0.265, 0.0084, 0.9539], ["O", 0.1351, 0.4463, 0.6985], ["Al", 0.0063, 0.3582, 0.9074], ["O", 0.5392, 0.7276, 0.6048], ["O", 0.4526, 0.0087, 0.4914], ["O", 0.3281, 0.543, 0.858], ["O", 0.8076, 0.8686, 0.8447], ["O", 0.409, 0.4131, 0.9759], ["Al", 0.841, 0.7137, 0.5394], ["O", 0.1277, 0.173, 0.5684], ["O", 0.0297, 0.1953, 0.911], ["Al", 0.9041, 0.6868, 0.7592], ["O", 0.5282, 0.2284, 0.9476], ["O", 0.6922, 0.6285, 0.5445], ["O", 0.8781, 0.8768, 0.9773], ["O", 0.1426, 0.1486, 0.467], ["Al", 0.4069, 0.3792, 0.6092], ["Al", 0.6386, 0.6704, 0.9164], ["Al", 0.6337, 0.3178, 0.6924], ["O", 0.8198, 0.5666, 0.7831], ["Al", 0.3196, 0.9839, 0.6899], ["O", 0.9991, 0.3264, 0.5432], ["Al", 0.9384, 0.1766, 0.7839], ["O", 0.1453, 0.6586, 0.6424], ["O", 0.5338, 0.4248, 0.6728], ["Al", 0.0427, 0.0949, 0.6996], ["O", 0.4053, 0.8097, 0.978], ["Al", 0.7099, 0.3836, 0.8998], ["Al", 0.0351, 0.0568, 0.8706], ["O", 0.5096, 0.9981, 0.9363], ["Al", 0.0737, 0.6335, 0.5262], ["O", 0.8842, 0.4192, 0.4688], ["O", 0.0956, 0.1755, 0.6556], ["O", 0.9078, 0.0133, 0.9046], ["O", 0.3487, 0.5312, 0.6141], ["O", 0.6747, 0.1106, 0.5543], ["O", 0.4695, 0.0221, 0.6725], ["Al", 0.6559, 0.8832, 0.856], ["Al", 0.4168, 0.6667, 0.6271], ["Al", 0.8805, 0.4463, 0.8182], ["O", 0.9146, 0.5688, 0.534], ["O", 0.5085, 0.2301, 0.5278], ["O", 0.9354, 0.7173, 0.9067], ["O", 0.1343, 0.3959, 0.6198], ["O", 0.0948, 0.7379, 0.9693], ["O", 0.8672, 0.3955, 0.8819], ["O", 0.1574, 0.6724, 0.8716], ["Al", 0.5302, 0.0709, 0.7254], ["O", 0.5154, 0.2219, 0.7098], ["O", 0.9125, 0.2808, 0.9632], ["Al", 0.4842, 0.5226, 0.8607], ["O", 0.9254, 0.0126, 0.7802], ["O", 0.0474, 0.188, 0.7433], ["O", 0.5387, 0.396, 0.8871], ["Al", 0.8808, 0.4145, 0.5249], ["Al", 0.1443, 0.341, 0.5672], ["O", 0.7457, 0.2418, 0.6698], ["O", 0.3225, 0.3353, 0.4744], ["O", 0.4168, 0.7583, 0.7602], ["O", 0.2296, 0.1969, 0.8045], ["O", 0.9932, 0.7664, 0.539], ["O", 0.2439, 0.8445, 0.8045], ["Al", 0.6183, 0.7201, 0.5089], ["Al", 0.3807, 0.894, 0.7899], ["O", 0.5724, 0.1607, 0.7872], ["O", 0.0336, 0.9084, 0.8499], ["Al", 0.5328, 0.0743, 0.5319], ["O", 0.9658, 0.3379, 0.7955], ["O", 0.7631, 0.7774, 0.4914], ["O", 0.0192, 0.1627, 0.8314], ["O", 0.1882, 0.0405, 0.717], ["Al", 0.8184, 0.978, 0.7419], ["Al", 0.4282, 0.2915, 0.9091], ["O", 0.4257, 0.1967, 0.8644], ["O", 0.1926, 0.0716, 0.881], ["O", 0.619, 0.6372, 0.4593], ["Al", 0.1592, 0.519, 0.8456], ["O", 0.7981, 0.1801, 0.7636], ["Al", 0.8618, 0.8561, 0.8984], ["Al", 0.7688, 0.0107, 0.5813], ["Al", 0.5368, 0.0623, 0.6249], ["Al", 0.9802, 0.1633, 0.5386], ["O", 0.7124, 0.4204, 0.955], ["O", 0.0867, 0.9225, 0.6013], ["O", 0.2602, 0.2769, 0.7225], ["O", 0.0115, 0.5116, 0.9275], ["O", 0.6805, 0.022, 0.7181], ["O", 0.7277, 0.2205, 0.9037], ["O", 0.6481, 0.104, 0.4661], ["Al", 0.9213, 0.8784, 0.8073], ["O", 0.496, 0.7913, 0.5218], ["O", 0.6956, 0.024, 0.6306], ["O", 0.2687, 0.8335, 0.685], ["Al", 0.1055, 0.302, 0.8199], ["Al", 0.3232, 0.723, 0.7179], ["Al", 0.5235, 0.1048, 0.8344], ["O", 0.5394, 0.4111, 0.5811], ["O", 0.5606, 0.5672, 0.8152], ["Al", 0.6257, 0.4908, 0.5467], ["Al", 0.8606, 0.1563, 0.927], ["O", 0.7435, 0.074, 0.9593], ["O", 0.9658, 0.6481, 0.7123], ["O", 0.1195, 0.1385, 0.9855], ["Al", 0.9767, 0.9136, 0.5592], ["O", 0.5336, 0.2135, 0.613], ["O", 0.0077, 0.7492, 0.7967], ["Al", 0.6864, 0.2664, 0.781], ["O", 0.9138, 0.0673, 0.5779], ["Al", 0.1738, 0.3189, 0.6668], ["O", 0.6952, 0.8131, 0.9062], ["Al", 0.1398, 0.0772, 0.6119], ["Al", 0.3862, 0.9113, 0.9361], ["Al", 0.2316, 0.4667, 0.7441], ["O", 0.1806, 0.441, 0.7958], ["O", 0.2579, 0.0025, 0.6365], ["O", 0.2867, 0.2627, 0.9285], ["O", 0.3321, 0.8191, 0.8976], ["O", 0.7356, 0.5674, 0.8933], ["Al", 0.6183, 0.2638, 0.5688], ["O", 0.3298, 0.3143, 0.6517], ["Al", 0.8954, 0.5669, 0.8904], ["Al", 0.6171, 0.1007, 0.9234], ["O", 0.1448, 0.5246, 0.5567], ["Al", 0.4071, 0.3437, 0.5196], ["O", 0.8989, 0.0333, 0.6941], ["O", 0.3883, 0.4566, 0.7331], ["O", 0.8176, 0.8656, 0.5665], ["Al", 0.2101, 0.844, 0.6298], ["O", 0.0819, 0.5938, 0.4682], ["O", 0.9836, 0.546, 0.8431], ["O", 0.3107, 0.3449, 0.563], ["Al", 0.4006, 0.3233, 0.7012], ["O", 0.4009, 0.0121, 0.8258], ["O", 0.2499, 0.586, 0.9401], ["O", 0.4022, 0.9924, 0.7441], ["O", 0.1234, 0.3765, 0.8692], ["O", 0.5633, 0.8259, 0.8162], ["Al", 0.1266, 0.7924, 0.8317], ["O", 0.2134, 0.6245, 0.732], ["O", 0.01, 0.0099, 0.5114], ["O", 0.6233, 0.6482, 0.9742], ["Al", 0.187, 0.1486, 0.9303], ["Al", 0.7612, 0.0928, 0.6747], ["O", 0.7247, 0.3849, 0.817], ["O", 0.6255, 0.0341, 0.867], ["Al", 0.3301, 0.6678, 0.8962], ["Al", 0.6756, 0.5043, 0.779], ["O", 0.5104, 0.4702, 0.5043], ["O", 0.6037, 0.6111, 0.7424], ["O", 0.3254, 0.7799, 0.6007], ["Al", 0.5426, 0.6999, 0.7845], ["O", 0.8578, 0.1978, 0.5016], ["Al", 0.0863, 0.6513, 0.9245], ["O", 0.8256, 0.8273, 0.7587], ["O", 0.4913, 0.9838, 0.5779], ["Al", 0.2003, 0.1626, 0.7517], ["Al", 0.2987, 0.1152, 0.8452], ["O", 0.7333, 0.3764, 0.5455], ["Al", 0.0966, 0.6023, 0.6931], ["O", 0.495, 0.6398, 0.8983]]}, "structure_after_r2scan_melt": {"lattice_angstrom": [[11.361, 0.0, 0.0], [0.0, 11.361, 0.0], [0.0, 0.0, 31.808]], "sites_fractional": [["Ge", 0.993, 0.0762, 0.459], ["Ge", 0.2337, 0.2354, 0.4384], ["Ge", 0.0025, 0.531, 0.4484], ["Ge", 0.215, 0.7405, 0.4448], ["Ge", 0.4938, 0.0423, 0.4487], ["Ge", 0.712, 0.1924, 0.4915], ["Ge", 0.5015, 0.5218, 0.4471], ["Ge", 0.7249, 0.7254, 0.4521], ["Ge", 0.1153, 0.3864, 0.4039], ["Ge", 0.372, 0.13, 0.3939], ["Ge", 0.0981, 0.8947, 0.4069], ["Ge", 0.3658, 0.6361, 0.4], ["Ge", 0.6368, 0.3604, 0.4061], ["Ge", 0.8391, 0.1699, 0.4079], ["Ge", 0.6219, 0.887, 0.4116], ["Ge", 0.8644, 0.6345, 0.4022], ["Ge", 0.9942, 0.2512, 0.3591], ["Ge", 0.2435, 0.9921, 0.3583], ["Ge", 0.9953, 0.7537, 0.3583], ["Ge", 0.2476, 0.5015, 0.3573], ["Ge", 0.504, 0.2572, 0.3557], ["Ge", 0.7489, 0.0091, 0.3619], ["Ge", 0.5032, 0.7606, 0.3599], ["Ge", 0.748, 0.4987, 0.3596], ["Ge", 0.125, 0.125, 0.3125], ["Ge", 0.375, 0.375, 0.3125], ["Ge", 0.125, 0.625, 0.3125], ["Ge", 0.375, 0.875, 0.3125], ["Ge", 0.625, 0.125, 0.3125], ["Ge", 0.875, 0.375, 0.3125], ["Ge", 0.625, 0.625, 0.3125], ["Ge", 0.875, 0.875, 0.3125], ["Ge", 0.0, 0.0, 0.2679], ["Ge", 0.25, 0.25, 0.2679], ["Ge", 0.0, 0.5, 0.2679], ["Ge", 0.25, 0.75, 0.2679], ["Ge", 0.5, 0.0, 0.2679], ["Ge", 0.75, 0.25, 0.2679], ["Ge", 0.5, 0.5, 0.2679], ["Ge", 0.75, 0.75, 0.2679], ["Ge", 0.125, 0.375, 0.2232], ["Ge", 0.375, 0.125, 0.2232], ["Ge", 0.125, 0.875, 0.2232], ["Ge", 0.375, 0.625, 0.2232], ["Ge", 0.625, 0.375, 0.2232], ["Ge", 0.875, 0.125, 0.2232], ["Ge", 0.625, 0.875, 0.2232], ["Ge", 0.875, 0.625, 0.2232], ["Ge", 0.0, 0.25, 0.1786], ["Ge", 0.25, 0.0, 0.1786], ["Ge", 0.0, 0.75, 0.1786], ["Ge", 0.25, 0.5, 0.1786], ["Ge", 0.5, 0.25, 0.1786], ["Ge", 0.75, 0.0, 0.1786], ["Ge", 0.5, 0.75, 0.1786], ["Ge", 0.75, 0.5, 0.1786], ["Ge", 0.125, 0.125, 0.1339], ["Ge", 0.375, 0.375, 0.1339], ["Ge", 0.125, 0.625, 0.1339], ["Ge", 0.375, 0.875, 0.1339], ["Ge", 0.625, 0.125, 0.1339], ["Ge", 0.875, 0.375, 0.1339], ["Ge", 0.625, 0.625, 0.1339], ["Ge", 0.875, 0.875, 0.1339], ["Ge", 0.0086, 0.9908, 0.0897], ["Ge", 0.2528, 0.2468, 0.088], ["Ge", 0.0038, 0.4954, 0.0859], ["Ge", 0.256, 0.7418, 0.0863], ["Ge", 0.5057, 0.9927, 0.0861], ["Ge", 0.7524, 0.2475, 0.0891], ["Ge", 0.5031, 0.4982, 0.0867], ["Ge", 0.7497, 0.75, 0.0878], ["Ge", 0.1334, 0.3675, 0.0375], ["Ge", 0.3882, 0.1286, 0.0433], ["Ge", 0.1301, 0.8687, 0.0414], ["Ge", 0.3823, 0.6116, 0.0379], ["Ge", 0.6346, 0.3799, 0.0424], ["Ge", 0.8855, 0.1189, 0.0459], ["Ge", 0.6287, 0.8765, 0.0374], ["Ge", 0.8741, 0.6212, 0.0439], ["Ge", 0.0091, 0.2294, 0.9956], ["Ge", 0.2353, 0.0314, 0.0032], ["Ge", 0.9856, 0.7537, 0.0002], ["Ge", 0.2959, 0.4484, 0.9901], ["Ge", 0.518, 0.2549, 0.9964], ["Ge", 0.7902, 0.9785, 0.9959], ["Ge", 0.5232, 0.7267, 0.9932], ["Ge", 0.7367, 0.5203, 0.9944], ["O", 0.6784, 0.9915, 0.7253], ["Al", 0.8304, 0.4057, 0.5309], ["O", 0.7497, 0.7253, 0.5827], ["O", 0.5896, 0.4359, 0.6054], ["Al", 0.1231, 0.7859, 0.561], ["Al", 0.583, 0.4127, 0.8283], ["O", 0.2911, 0.002, 0.9511], ["O", 0.5952, 0.0393, 0.6462], ["Al", 0.9562, 0.036, 0.8018], ["O", 0.9215, 0.2879, 0.5507], ["O", 0.9601, 0.7064, 0.6489], ["O", 0.0489, 0.9971, 0.9098], ["O", 0.0127, 0.6843, 0.9521], ["O", 0.4386, 0.1359, 0.8912], ["Al", 0.885, 0.1243, 0.559], ["O", 0.0431, 0.4844, 0.5943], ["O", 0.8902, 0.2235, 0.9605], ["Al", 0.7396, 0.4763, 0.694], ["O", 0.4777, 0.1016, 0.813], ["O", 0.6877, 0.3356, 0.5262], ["O", 0.6286, 0.6235, 0.9758], ["O", 0.1411, 0.128, 0.4593], ["Al", 0.8484, 0.6698, 0.545], ["Al", 0.3884, 0.2792, 0.9065], ["Al", 0.8148, 0.0602, 0.737], ["O", 0.1802, 0.6256, 0.8051], ["Al", 0.2912, 0.8746, 0.6149], ["O", 0.9643, 0.0795, 0.5123], ["Al", 0.6757, 0.5973, 0.7842], ["O", 0.574, 0.4901, 0.6951], ["O", 0.9777, 0.6904, 0.7515], ["Al", 0.3696, 0.7282, 0.5291], ["O", 0.2058, 0.8074, 0.7532], ["Al", 0.6442, 0.095, 0.9287], ["Al", 0.4289, 0.9424, 0.9329], ["O", 0.7, 0.5167, 0.8347], ["Al", 0.6128, 0.7795, 0.5602], ["O", 0.5191, 0.7435, 0.5195], ["O", 0.3882, 0.3192, 0.6533], ["O", 0.8912, 0.073, 0.8531], ["O", 0.1773, 0.4365, 0.527], ["O", 0.3913, 0.5644, 0.6461], ["O", 0.1735, 0.4408, 0.6611], ["Al", 0.7875, 0.1975, 0.8386], ["Al", 0.1122, 0.5569, 0.5506], ["Al", 0.8469, 0.4804, 0.8477], ["O", 0.2837, 0.1046, 0.5482], ["O", 0.1443, 0.9332, 0.5456], ["O", 0.4321, 0.904, 0.8789], ["O", 0.1606, 0.7922, 0.6148], ["O", 0.8764, 0.8341, 0.8844], ["O", 0.026, 0.3807, 0.9354], ["O", 0.1187, 0.7592, 0.879], ["Al", 0.6637, 0.9039, 0.6356], ["O", 0.7764, 0.774, 0.716], ["O", 0.8929, 0.8676, 0.9829], ["Al", 0.2204, 0.6432, 0.8582], ["O", 0.1244, 0.328, 0.814], ["O", 0.9588, 0.3177, 0.6365], ["O", 0.6725, 0.1277, 0.8753], ["Al", 0.6501, 0.0822, 0.5857], ["Al", 0.1553, 0.0783, 0.5807], ["O", 0.785, 0.1457, 0.6089], ["O", 0.4014, 0.5298, 0.4908], ["O", 0.9427, 0.489, 0.8057], ["O", 0.0876, 0.095, 0.7709], ["O", 0.7917, 0.525, 0.5627], ["O", 0.3094, 0.9825, 0.7982], ["Al", 0.3197, 0.4105, 0.5115], ["Al", 0.1903, 0.0439, 0.678], ["O", 0.2324, 0.0254, 0.8717], ["O", 0.547, 0.003, 0.9559], ["Al", 0.0153, 0.4659, 0.653], ["O", 0.9149, 0.4912, 0.6935], ["O", 0.7863, 0.7462, 0.5023], ["O", 0.8895, 0.9403, 0.7645], ["O", 0.5453, 0.6728, 0.5994], ["Al", 0.8604, 0.7865, 0.7626], ["Al", 0.1806, 0.0984, 0.9188], ["O", 0.6538, 0.2769, 0.8199], ["O", 0.0676, 0.923, 0.8169], ["O", 0.4019, 0.0264, 0.4934], ["Al", 0.154, 0.4036, 0.909], ["O", 0.3036, 0.2171, 0.7624], ["Al", 0.9803, 0.7117, 0.8995], ["Al", 0.482, 0.5531, 0.7371], ["Al", 0.3394, 0.8243, 0.7192], ["Al", 0.29, 0.9562, 0.5236], ["O", 0.7885, 0.4584, 0.9486], ["O", 0.6276, 0.9224, 0.5819], ["O", 0.5853, 0.6872, 0.7517], ["O", 0.6199, 0.2259, 0.9564], ["O", 0.3763, 0.6637, 0.7187], ["O", 0.2528, 0.4868, 0.9403], ["O", 0.2921, 0.8131, 0.4879], ["Al", 0.9353, 0.5321, 0.7474], ["O", 0.2305, 0.6672, 0.5491], ["O", 0.5376, 0.4962, 0.7855], ["O", 0.9938, 0.0619, 0.598], ["Al", 0.3578, 0.2746, 0.7114], ["Al", 0.6237, 0.8155, 0.7239], ["Al", 0.4784, 0.7529, 0.8874], ["O", 0.6323, 0.6004, 0.4584], ["O", 0.8435, 0.3329, 0.8719], ["Al", 0.2309, 0.3024, 0.642], ["Al", 0.9318, 0.998, 0.6486], ["O", 0.784, 0.0198, 0.94], ["O", 0.7422, 0.5925, 0.6529], ["O", 0.1329, 0.1344, 0.9747], ["Al", 0.0883, 0.7673, 0.6628], ["O", 0.2388, 0.0182, 0.6254], ["O", 0.8762, 0.6143, 0.8759], ["Al", 0.5502, 0.0364, 0.699], ["O", 0.599, 0.7898, 0.6668], ["Al", 0.1618, 0.2256, 0.7799], ["O", 0.8397, 0.1478, 0.7837], ["Al", 0.8186, 0.7301, 0.6637], ["Al", 0.392, 0.0836, 0.7647], ["Al", 0.2788, 0.5453, 0.6879], ["O", 0.7707, 0.5265, 0.747], ["O", 0.2176, 0.1984, 0.6833], ["O", 0.4032, 0.3261, 0.9637], ["O", 0.455, 0.7841, 0.9455], ["O", 0.7708, 0.7268, 0.8036], ["Al", 0.4713, 0.7029, 0.6477], ["O", 0.7388, 0.0947, 0.5368], ["Al", 0.1021, 0.4779, 0.8076], ["Al", 0.8932, 0.9861, 0.8998], ["O", 0.7356, 0.3294, 0.6773], ["Al", 0.4099, 0.1771, 0.5264], ["O", 0.8165, 0.891, 0.6438], ["O", 0.1595, 0.2445, 0.5971], ["O", 0.3644, 0.8171, 0.6572], ["Al", 0.6819, 0.5775, 0.6023], ["O", 0.1153, 0.6333, 0.4668], ["O", 0.4839, 0.342, 0.8672], ["O", 0.5356, 0.1747, 0.5686], ["Al", 0.0318, 0.331, 0.5864], ["O", 0.2672, 0.9864, 0.7204], ["O", 0.1446, 0.5036, 0.8663], ["O", 0.4647, 0.1512, 0.7189], ["O", 0.0956, 0.504, 0.7496], ["O", 0.3579, 0.4363, 0.7212], ["Al", 0.4898, 0.4396, 0.6511], ["O", 0.1673, 0.6617, 0.693], ["O", 0.5576, 0.1671, 0.4779], ["O", 0.2304, 0.2553, 0.9055], ["Al", 0.8796, 0.349, 0.9282], ["Al", 0.5647, 0.3308, 0.564], ["O", 0.879, 0.107, 0.6863], ["O", 0.6257, 0.7393, 0.8773], ["Al", 0.5473, 0.1929, 0.8505], ["Al", 0.7671, 0.7304, 0.8608], ["O", 0.3252, 0.2771, 0.4813], ["O", 0.4815, 0.9056, 0.7266], ["O", 0.008, 0.6871, 0.5487], ["Al", 0.1354, 0.6641, 0.752], ["O", 0.3533, 0.8575, 0.5648], ["Al", 0.3764, 0.0239, 0.8487], ["O", 0.0629, 0.9353, 0.673], ["O", 0.9244, 0.4859, 0.4947], ["Al", 0.1752, 0.9501, 0.7728], ["Al", 0.1229, 0.9138, 0.868], ["O", 0.4197, 0.336, 0.5449], ["Al", 0.8327, 0.2346, 0.6544], ["O", 0.3625, 0.6683, 0.8704]]}, "structure_after_r2scan": {"lattice_angstrom": [[11.361, 0.0, 0.0], [0.0, 11.361, 0.0], [0.0, 0.0, 31.808]], "sites_fractional": [["Ge", 0.9859, 0.0739, 0.4627], ["Ge", 0.2316, 0.227, 0.4406], ["Ge", 0.998, 0.5236, 0.4506], ["Ge", 0.2081, 0.7393, 0.4473], ["Ge", 0.4914, 0.0405, 0.4531], ["Ge", 0.7061, 0.1879, 0.4961], ["Ge", 0.5046, 0.5191, 0.4463], ["Ge", 0.7291, 0.7145, 0.4503], ["Ge", 0.1154, 0.3811, 0.4061], ["Ge", 0.3713, 0.125, 0.3963], ["Ge", 0.095, 0.8908, 0.4071], ["Ge", 0.3653, 0.6351, 0.4012], ["Ge", 0.6361, 0.3573, 0.4057], ["Ge", 0.8414, 0.1642, 0.4061], ["Ge", 0.6227, 0.8831, 0.4137], ["Ge", 0.866, 0.6242, 0.4], ["Ge", 0.9963, 0.2506, 0.3591], ["Ge", 0.2408, 0.9913, 0.3583], ["Ge", 0.9966, 0.7514, 0.3582], ["Ge", 0.2469, 0.4989, 0.3587], ["Ge", 0.503, 0.2538, 0.3566], ["Ge", 0.7495, 0.0026, 0.3622], ["Ge", 0.5018, 0.7594, 0.3605], ["Ge", 0.7435, 0.4924, 0.3576], ["Ge", 0.125, 0.125, 0.3125], ["Ge", 0.375, 0.375, 0.3125], ["Ge", 0.125, 0.625, 0.3125], ["Ge", 0.375, 0.875, 0.3125], ["Ge", 0.625, 0.125, 0.3125], ["Ge", 0.875, 0.375, 0.3125], ["Ge", 0.625, 0.625, 0.3125], ["Ge", 0.875, 0.875, 0.3125], ["Ge", 0.0, 0.0, 0.2679], ["Ge", 0.25, 0.25, 0.2679], ["Ge", 0.0, 0.5, 0.2679], ["Ge", 0.25, 0.75, 0.2679], ["Ge", 0.5, 0.0, 0.2679], ["Ge", 0.75, 0.25, 0.2679], ["Ge", 0.5, 0.5, 0.2679], ["Ge", 0.75, 0.75, 0.2679], ["Ge", 0.125, 0.375, 0.2232], ["Ge", 0.375, 0.125, 0.2232], ["Ge", 0.125, 0.875, 0.2232], ["Ge", 0.375, 0.625, 0.2232], ["Ge", 0.625, 0.375, 0.2232], ["Ge", 0.875, 0.125, 0.2232], ["Ge", 0.625, 0.875, 0.2232], ["Ge", 0.875, 0.625, 0.2232], ["Ge", 0.0, 0.25, 0.1786], ["Ge", 0.25, 0.0, 0.1786], ["Ge", 0.0, 0.75, 0.1786], ["Ge", 0.25, 0.5, 0.1786], ["Ge", 0.5, 0.25, 0.1786], ["Ge", 0.75, 0.0, 0.1786], ["Ge", 0.5, 0.75, 0.1786], ["Ge", 0.75, 0.5, 0.1786], ["Ge", 0.125, 0.125, 0.1339], ["Ge", 0.375, 0.375, 0.1339], ["Ge", 0.125, 0.625, 0.1339], ["Ge", 0.375, 0.875, 0.1339], ["Ge", 0.625, 0.125, 0.1339], ["Ge", 0.875, 0.375, 0.1339], ["Ge", 0.625, 0.625, 0.1339], ["Ge", 0.875, 0.875, 0.1339], ["Ge", 0.0053, 0.9931, 0.09], ["Ge", 0.253, 0.2492, 0.0878], ["Ge", 0.0063, 0.4951, 0.086], ["Ge", 0.2574, 0.7415, 0.0863], ["Ge", 0.5065, 0.9943, 0.0872], ["Ge", 0.7532, 0.248, 0.0883], ["Ge", 0.502, 0.4994, 0.0894], ["Ge", 0.7512, 0.7479, 0.088], ["Ge", 0.1338, 0.3679, 0.0369], ["Ge", 0.3911, 0.1307, 0.0443], ["Ge", 0.1302, 0.8688, 0.0434], ["Ge", 0.3849, 0.6119, 0.0379], ["Ge", 0.6328, 0.3831, 0.0455], ["Ge", 0.8808, 0.117, 0.0457], ["Ge", 0.6313, 0.8712, 0.0386], ["Ge", 0.8743, 0.6192, 0.0435], ["Ge", 0.0123, 0.2205, 0.9979], ["Ge", 0.2404, 0.0243, 0.0058], ["Ge", 0.9886, 0.7556, 0.0013], ["Ge", 0.2989, 0.4505, 0.9898], ["Ge", 0.5204, 0.258, 0.9992], ["Ge", 0.7882, 0.9742, 0.9974], ["Ge", 0.5277, 0.7232, 0.9942], ["Ge", 0.7356, 0.5145, 0.9958], ["O", 0.6795, 0.9965, 0.732], ["Al", 0.8254, 0.4018, 0.5335], ["O", 0.7326, 0.7228, 0.5765], ["O", 0.5811, 0.4435, 0.6069], ["Al", 0.1122, 0.7851, 0.5666], ["Al", 0.5857, 0.4202, 0.8301], ["O", 0.2939, 0.9976, 0.953], ["O", 0.5966, 0.0493, 0.6524], ["Al", 0.9595, 0.0438, 0.8066], ["O", 0.9144, 0.2847, 0.5555], ["O", 0.9611, 0.7097, 0.6573], ["O", 0.0541, 0.9979, 0.913], ["O", 0.0294, 0.6928, 0.9542], ["O", 0.4386, 0.1449, 0.8924], ["Al", 0.8767, 0.1253, 0.5634], ["O", 0.0408, 0.4822, 0.5976], ["O", 0.9228, 0.2183, 0.9534], ["Al", 0.743, 0.4848, 0.6964], ["O", 0.4792, 0.1065, 0.815], ["O", 0.6816, 0.3323, 0.5306], ["O", 0.6305, 0.6184, 0.9752], ["O", 0.1375, 0.1153, 0.4612], ["Al", 0.8433, 0.6643, 0.5437], ["Al", 0.3887, 0.287, 0.9082], ["Al", 0.8159, 0.0642, 0.742], ["O", 0.1925, 0.6301, 0.8049], ["Al", 0.2877, 0.8855, 0.6186], ["O", 0.9573, 0.0797, 0.516], ["Al", 0.6812, 0.6075, 0.7882], ["O", 0.5713, 0.5081, 0.6956], ["O", 0.9826, 0.6973, 0.7552], ["Al", 0.3545, 0.7357, 0.535], ["O", 0.2088, 0.8144, 0.753], ["Al", 0.646, 0.1001, 0.9311], ["Al", 0.4341, 0.9402, 0.9363], ["O", 0.7058, 0.5212, 0.8372], ["Al", 0.5887, 0.7803, 0.5689], ["O", 0.5034, 0.7351, 0.5274], ["O", 0.3873, 0.3246, 0.6575], ["O", 0.894, 0.0799, 0.8578], ["O", 0.1752, 0.4401, 0.5287], ["O", 0.3788, 0.568, 0.6495], ["O", 0.1685, 0.437, 0.6637], ["Al", 0.7883, 0.2042, 0.8416], ["Al", 0.1091, 0.5569, 0.5537], ["Al", 0.8534, 0.4859, 0.8504], ["O", 0.2739, 0.1029, 0.5506], ["O", 0.1347, 0.9325, 0.5505], ["O", 0.4407, 0.9092, 0.8817], ["O", 0.1566, 0.7998, 0.6195], ["O", 0.8867, 0.8369, 0.8888], ["O", 0.0256, 0.4156, 0.9309], ["O", 0.1295, 0.7616, 0.8796], ["Al", 0.6555, 0.9085, 0.6423], ["O", 0.7778, 0.782, 0.7219], ["O", 0.8968, 0.8716, 0.9832], ["Al", 0.2314, 0.6483, 0.8577], ["O", 0.1229, 0.3311, 0.8154], ["O", 0.9548, 0.3177, 0.6413], ["O", 0.6742, 0.138, 0.8785], ["Al", 0.6411, 0.0853, 0.5914], ["Al", 0.1485, 0.0811, 0.5847], ["O", 0.7784, 0.1519, 0.6127], ["O", 0.4017, 0.5103, 0.4878], ["O", 0.9487, 0.4974, 0.8079], ["O", 0.0874, 0.0974, 0.7741], ["O", 0.7904, 0.5232, 0.5649], ["O", 0.3094, 0.9892, 0.8021], ["Al", 0.3155, 0.4037, 0.513], ["Al", 0.1861, 0.0531, 0.6829], ["O", 0.2367, 0.0299, 0.8756], ["O", 0.5526, 0.0062, 0.9581], ["Al", 0.0125, 0.4634, 0.6561], ["O", 0.9177, 0.4918, 0.6972], ["O", 0.8152, 0.7302, 0.4951], ["O", 0.8945, 0.9459, 0.7677], ["O", 0.5431, 0.6838, 0.6111], ["Al", 0.8682, 0.7927, 0.7665], ["Al", 0.1834, 0.1011, 0.922], ["O", 0.6561, 0.2834, 0.8217], ["O", 0.0709, 0.9297, 0.8203], ["O", 0.3961, 0.0207, 0.497], ["Al", 0.1592, 0.4122, 0.9084], ["O", 0.3053, 0.2232, 0.7656], ["Al", 0.99, 0.7156, 0.9025], ["Al", 0.484, 0.5648, 0.7401], ["Al", 0.3433, 0.8416, 0.721], ["Al", 0.2784, 0.9574, 0.5264], ["O", 0.7856, 0.4408, 0.9523], ["O", 0.6143, 0.9247, 0.5889], ["O", 0.5852, 0.7018, 0.76], ["O", 0.6252, 0.2273, 0.9612], ["O", 0.4008, 0.686, 0.7167], ["O", 0.2648, 0.4892, 0.9391], ["O", 0.2767, 0.8117, 0.4924], ["Al", 0.9391, 0.5368, 0.7512], ["O", 0.2218, 0.6691, 0.5548], ["O", 0.5401, 0.5024, 0.787], ["O", 0.9877, 0.0644, 0.6024], ["Al", 0.3586, 0.2842, 0.7158], ["Al", 0.6226, 0.83, 0.7313], ["Al", 0.4869, 0.7569, 0.8879], ["O", 0.6285, 0.5997, 0.4637], ["O", 0.849, 0.3377, 0.8723], ["Al", 0.2329, 0.3024, 0.6449], ["Al", 0.9272, 0.0009, 0.652], ["O", 0.7836, 0.0241, 0.9422], ["O", 0.7474, 0.6017, 0.6542], ["O", 0.1384, 0.1287, 0.9789], ["Al", 0.0891, 0.7772, 0.6685], ["O", 0.2318, 0.0271, 0.63], ["O", 0.8835, 0.6184, 0.8802], ["Al", 0.5537, 0.0499, 0.705], ["O", 0.5935, 0.8036, 0.676], ["Al", 0.163, 0.2273, 0.7823], ["O", 0.8433, 0.1533, 0.7877], ["Al", 0.8186, 0.7366, 0.6701], ["Al", 0.3923, 0.0838, 0.7668], ["Al", 0.2674, 0.5415, 0.6892], ["O", 0.7735, 0.5377, 0.75], ["O", 0.2154, 0.207, 0.6883], ["O", 0.4082, 0.3324, 0.966], ["O", 0.4603, 0.7831, 0.9473], ["O", 0.7829, 0.7328, 0.8084], ["Al", 0.463, 0.7056, 0.6604], ["O", 0.7319, 0.0894, 0.5419], ["Al", 0.1107, 0.484, 0.8094], ["Al", 0.8991, 0.9902, 0.904], ["O", 0.7331, 0.3362, 0.6811], ["Al", 0.4042, 0.1756, 0.529], ["O", 0.8106, 0.8922, 0.6475], ["O", 0.1533, 0.2443, 0.6008], ["O", 0.3624, 0.8341, 0.662], ["Al", 0.6784, 0.5844, 0.6041], ["O", 0.1068, 0.6313, 0.4689], ["O", 0.484, 0.3503, 0.8679], ["O", 0.5287, 0.1766, 0.5728], ["Al", 0.0242, 0.3274, 0.5912], ["O", 0.2693, 0.9995, 0.7247], ["O", 0.1598, 0.5093, 0.8658], ["O", 0.4674, 0.1642, 0.7229], ["O", 0.1003, 0.5082, 0.7517], ["O", 0.3561, 0.4502, 0.7252], ["Al", 0.4843, 0.4508, 0.6528], ["O", 0.1718, 0.6667, 0.6961], ["O", 0.5464, 0.1647, 0.4853], ["O", 0.2298, 0.2613, 0.9098], ["Al", 0.8906, 0.3521, 0.9274], ["Al", 0.5578, 0.3328, 0.5674], ["O", 0.8723, 0.1093, 0.6902], ["O", 0.6351, 0.7447, 0.8803], ["Al", 0.5485, 0.1999, 0.8518], ["Al", 0.7778, 0.7349, 0.8647], ["O", 0.3164, 0.2653, 0.4856], ["O", 0.4776, 0.9268, 0.7341], ["O", 0.9993, 0.6825, 0.5535], ["Al", 0.1389, 0.6696, 0.7544], ["O", 0.3483, 0.867, 0.5684], ["Al", 0.3802, 0.0286, 0.8516], ["O", 0.0593, 0.9445, 0.6789], ["O", 0.9192, 0.4757, 0.4965], ["Al", 0.177, 0.9548, 0.7763], ["Al", 0.1278, 0.9177, 0.8709], ["O", 0.4134, 0.3364, 0.5481], ["Al", 0.8258, 0.2383, 0.6579], ["O", 0.3755, 0.6712, 0.8696]]}, "definitions": "The barrier for holes is the channel's valence edge less the insulator's, and that for electrons is the insulator's conduction edge less the channel's. By our own rule, the glass's valence edge passes over one filled level for every 20 anions, which in oxides usually puts it 0.2 to 0.7 eV under the highest, and with nitrogen can put it further. Its conduction edge passes over up to as many empty levels that are spread over fewer than ten atoms.", "run_times": ["r²SCAN and HSE06 on the channel's crystal in our DFT code (8 atoms): 44 s on 16 vCPUs (Intel Xeon).", "melt, quench and vibrations of the glass with PET-MAD, 6 runs (125 atoms): 1,840 to 2,189 s each on 4 vCPUs (Intel Xeon).", "r²SCAN relaxation of the glass in our DFT code, 6 runs (125 atoms): 111 to 282 s each on 16 vCPUs (AMD EPYC, Intel Xeon).", "levels of the glass in our DFT code, once with HSE06 and twice with dielectric-dependent PBE0, 6 runs (125 atoms): 141 to 354 s each on 16 vCPUs (AMD EPYC, Intel Xeon).", "melt and quench of the insulator on the channel with PET-MAD, 10 runs (254 atoms): 666 to 2,299 s each on 16 vCPUs (AMD EPYC, Intel Xeon).", "r²SCAN dynamics of the stack in our DFT code, 390 runs (254 atoms): 578 to 5,169 s each on 16 vCPUs (AMD EPYC, Intel Xeon).", "r²SCAN relaxation of the stack in our DFT code, 20 runs (254 atoms): 151 to 1,017 s each on 16 vCPUs (AMD EPYC, Intel Xeon)."]}